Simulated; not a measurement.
{"formula": "C7H7N5", "space_group": "P2_1/c", "property": "electric field gradients and quadrupole couplings", "method": {"name": "r²SCAN+rVV10", "program": "dft", "known_error": "In our tests on 74 crystals, 83 quadrupole couplings of various elements lay typically 10% from the measured ones, and within 25% four times in five, though small ones can be far off."}, "notes": ["The gradients are for atoms at rest. Vzz is the tensor's principal value of largest size. A coupling is the size of eQVzz/h, for the isotope's tabulated quadrupole moment Q (Stone, IAEA, INDC(NDS)-0833, 2021). A site's number counts its element's sites in the structure's order.", "Our tests had no ²H, and no ¹⁴N in a molecule. Where water or a CH₃, NH₃ or NH₄ group turns, a measured coupling is an average, and can be far smaller.", "The remaining notes are on the crystal's structure and ground state.", "In a crystal of molecules, the gap in r²SCAN+rVV10 was typically 35 to 45% narrower than by G₀W₀ in our tests."], "caution": "Some of these results are doubtful; see the notes after them.", "values": {"sites": {"C1": {"Vzz_1e21_V_per_m2": -1.46, "asymmetry": 0.94}, "C2": {"Vzz_1e21_V_per_m2": -1.43, "asymmetry": 0.63}, "C3": {"Vzz_1e21_V_per_m2": 2.49, "asymmetry": 0.65}, "C4": {"Vzz_1e21_V_per_m2": 2.77, "asymmetry": 0.16}, "C5": {"Vzz_1e21_V_per_m2": 2.87, "asymmetry": 0.61}, "C6": {"Vzz_1e21_V_per_m2": 3.71, "asymmetry": 0.05}, "C7": {"Vzz_1e21_V_per_m2": 2.73, "asymmetry": 0.18}, "H1": {"Vzz_1e21_V_per_m2": 2.89, "asymmetry": 0.22, "isotope": "2H", "quadrupole_coupling_size_MHz": 0.2, "highest_NQR_line_MHz": 0.161}, "H2": {"Vzz_1e21_V_per_m2": 2.3, "asymmetry": 0.22, "isotope": "2H", "quadrupole_coupling_size_MHz": 0.159, "highest_NQR_line_MHz": 0.128}, "H3": {"Vzz_1e21_V_per_m2": 3.41, "asymmetry": 0.16, "isotope": "2H", "quadrupole_coupling_size_MHz": 0.235, "highest_NQR_line_MHz": 0.186}, "H4": {"Vzz_1e21_V_per_m2": 2.92, "asymmetry": 0.06, "isotope": "2H", "quadrupole_coupling_size_MHz": 0.202, "highest_NQR_line_MHz": 0.154}, "H5": {"Vzz_1e21_V_per_m2": 2.83, "asymmetry": 0.08, "isotope": "2H", "quadrupole_coupling_size_MHz": 0.195, "highest_NQR_line_MHz": 0.15}, "H6": {"Vzz_1e21_V_per_m2": 2.84, "asymmetry": 0.06, "isotope": "2H", "quadrupole_coupling_size_MHz": 0.196, "highest_NQR_line_MHz": 0.15}, "H7": {"Vzz_1e21_V_per_m2": 2.91, "asymmetry": 0.07, "isotope": "2H", "quadrupole_coupling_size_MHz": 0.201, "highest_NQR_line_MHz": 0.155}, "N1": {"Vzz_1e21_V_per_m2": 8.02, "asymmetry": 0.98, "isotope": "14N", "quadrupole_coupling_size_MHz": 3.97, "highest_NQR_line_MHz": 3.95}, "N2": {"Vzz_1e21_V_per_m2": -6.6, "asymmetry": 0.93, "Vzz_axis": "at 87° to the line to its nearest atom, an H", "isotope": "14N", "quadrupole_coupling_size_MHz": 3.26, "highest_NQR_line_MHz": 3.2}, "N3": {"Vzz_1e21_V_per_m2": -6.02, "asymmetry": 0.73, "Vzz_axis": "at 52° to its shortest bond (to C)", "isotope": "14N", "quadrupole_coupling_size_MHz": 2.97, "highest_NQR_line_MHz": 2.78}, "N4": {"Vzz_1e21_V_per_m2": -8.25, "asymmetry": 0.42, "Vzz_axis": "at 79° to the line to its nearest atom, an H", "isotope": "14N", "quadrupole_coupling_size_MHz": 4.08, "highest_NQR_line_MHz": 3.49}, "N5": {"Vzz_1e21_V_per_m2": -8.7, "asymmetry": 0.17, "Vzz_axis": "at 58° to its shortest bond (to C)", "isotope": "14N", "quadrupole_coupling_size_MHz": 4.3, "highest_NQR_line_MHz": 3.41}}}, "structure": {"cell": {"a": 7.129, "b": 7.827, "c": 14.669, "beta": 117.27}, "sites": [["C", "4e", 0.0417, 0.1139, 0.135], ["C", "4e", 0.1067, 0.6459, 0.9132], ["C", "4e", 0.2236, 0.5036, 0.9789], ["C", "4e", 0.3091, 0.5155, 0.0854], ["C", "4e", 0.354, 0.2313, 0.9909], ["C", "4e", 0.421, 0.1218, 0.645], ["C", "4e", 0.4461, 0.233, 0.0972], ["H", "4e", 0.0919, 0.6054, 0.5749], ["H", "4e", 0.1269, 0.1658, 0.2944], ["H", "4e", 0.1324, 0.611, 0.7016], ["H", "4e", 0.2869, 0.6315, 0.1195], ["H", "4e", 0.3667, 0.1196, 0.95], ["H", "4e", 0.489, 0.1148, 0.7278], ["H", "4e", 0.467, 0.6229, 0.3591], ["N", "4e", 0.036, 0.643, 0.8125], ["N", "4e", 0.0603, 0.2027, 0.2176], ["N", "4e", 0.0637, 0.7069, 0.4496], ["N", "4e", 0.1281, 0.542, 0.642], ["N", "4e", 0.2451, 0.1378, 0.4325]], "relaxed_in": "r²SCAN+rVV10", "starting_structure": "a measured one from the Crystallography Open Database"}, "ground_state": {"method": "r²SCAN+rVV10", "program": "dft", "energy_above_hull_meV_per_atom": 174, "magnetic_order": "none"}, "notes_on_the_results": {"notes": ["By Löwdin's projections, N1's p orbital along the axis of Vzz holds 0.99 electrons, and the two across it 1.41 each on average; N4's p orbital along the axis of Vzz holds 1.71 electrons, and the two across it 1.28 each on average; N5's p orbital along the axis of Vzz holds 1.57 electrons, and the two across it 1.16 each on average. These counts move charge from anions to cations, so they compare only between sites with like neighbours, and to about 0.03 electron. In our tests such counts followed large changes of a gradient, but not always those of about 10%.", "Where the asymmetry is near 1, Vzz's sign and axis say little.", "The remaining notes are on the crystal's structure and ground state.", "Its volume ends 6% smaller than in the measured structure from which it began. The calculation leaves out thermal and zero-point expansion."]}, "run_times": {"this_property": ["r²SCAN+rVV10 single point with electric field gradients (76 atoms, 75 k-points): 42 s on 16 vCPUs (Intel Xeon).", "r²SCAN+rVV10 single point (76 atoms, 75 k-points): 54 s on 16 vCPUs (Intel Xeon).", "Together these used 26 vCPU-minutes."]}}